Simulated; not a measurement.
{"formula": "ScZn3", "space_group": "Cmcm", "property": "electric field gradients and quadrupole couplings", "method": {"name": "r²SCAN", "program": "dft", "known_error": "In our tests on 74 crystals, 83 quadrupole couplings of various elements lay typically 10% from the measured ones, and within 25% four times in five, though small ones can be far off."}, "notes": ["The gradients are for atoms at rest. Vzz is the tensor's principal value of largest size. A coupling is the size of eQVzz/h, for the isotope's tabulated quadrupole moment Q (Stone, IAEA, INDC(NDS)-0833, 2021). A site's number counts its element's sites in the structure's order."], "caution": "Some of these results are doubtful; see the notes after them.", "values": {"sites": {"Sc": {"Vzz_1e21_V_per_m2": 0.98, "asymmetry": 0.19, "Vzz_axis": "along c", "isotope": "45Sc", "quadrupole_coupling_size_MHz": 5.2, "highest_NQR_line_MHz": 1.11}, "Zn1": {"Vzz_1e21_V_per_m2": 2.71, "asymmetry": 0.33, "isotope": "67Zn", "quadrupole_coupling_size_MHz": 7.99, "highest_NQR_line_MHz": 2.35}, "Zn2": {"Vzz_1e21_V_per_m2": -1.96, "asymmetry": 0.71, "isotope": "67Zn", "quadrupole_coupling_size_MHz": 5.78, "highest_NQR_line_MHz": 1.61}}}, "structure": {"cell": {"a": 4.165, "b": 9.732, "c": 6.396}, "sites": [["Sc", "4c", 0, 0.0853, 0.25], ["Zn", "4c", 0, 0.794, 0.25], ["Zn", "8f", 0, 0.3753, 0.0542]], "relaxed_in": "r²SCAN", "starting_structure": "a calculated one from the Alexandria database"}, "ground_state": {"method": "r²SCAN", "program": "dft", "energy_above_hull_meV_per_atom": 5, "magnetic_order": "none"}, "notes_on_the_results": {"notes": ["At Zn1 and Zn2, a coarser mesh of k-points may change the gradient by up to a quarter, or by 0.04 × 10²¹ V/m² where it is small.", "The remaining notes are on the crystal's structure and ground state.", "The crystal lies 5 meV per atom above another structure of this formula, one built by analogy with a form of LuZn₃, in space group Pnma."]}, "run_times": {"this_property": ["r²SCAN single point with electric field gradients, 2 runs (8 atoms): 11 s (1,350 k-points) and 17 s (3,240 k-points) on 16 vCPUs (AMD EPYC)."]}}